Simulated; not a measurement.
{"formula": "Ag2Pd3Te8", "space_group": "C2/m", "property": "electric field gradients and quadrupole couplings", "method": {"name": "r²SCAN+rVV10", "program": "our DFT code", "known_error": "In our tests on 74 crystals, 83 quadrupole couplings of various elements lay typically 10% from the measured ones, and within 25% four times in five, though small ones can be far off."}, "notes": ["The gradients are for atoms at rest. Vzz is the tensor's principal value of largest size. A coupling is the size of eQVzz/h, for the isotope's tabulated quadrupole moment Q (Stone, IAEA, INDC(NDS)-0833, 2021). A site's number counts its element's sites in the structure's order.", "Spin–orbit coupling is left out, which can move the gradients at and beside Te. In our tests it moved some heavy elements' by next to nothing, and Bi's in Bi₂Se₃ by over half."], "caution": "Some of these results are doubtful; see the notes after them.", "structure": {"cell": {"a": 11.136, "b": 8.065, "c": 7.589, "beta": 97.82}, "sites": [["Ag", "4i", 0.3086, 0, 0.9471], ["Pd", "2a", 0, 0, 0], ["Pd", "4h", 0, 0.2429, 0.5], ["Te", "4i", 0.134, 0, 0.366], ["Te", "4i", 0.37, 0, 0.5994], ["Te", "8j", 0.1178, 0.2311, 0.838]], "relaxed_in": "r²SCAN+rVV10", "starting_structure": "a calculated one from the Alexandria database"}, "values": {"sites": {"Ag": {"Vzz_1e21_V_per_m2": 4.15, "asymmetry": 0.1}, "Pd1": {"Vzz_1e21_V_per_m2": 0.94, "asymmetry": 0.16, "Vzz_axis": "at 44° to its shortest bond (to Te)", "isotope": "105Pd", "quadrupole_coupling_size_MHz": 15.0, "highest_NQR_line_MHz": 4.48}, "Pd2": {"Vzz_1e21_V_per_m2": -0.87, "asymmetry": 0.19, "Vzz_axis": "at 59° to its shortest bond (to Te)", "isotope": "105Pd", "quadrupole_coupling_size_MHz": 13.9, "highest_NQR_line_MHz": 4.16}, "Te1": {"Vzz_1e21_V_per_m2": 42.7, "asymmetry": 0.17}, "Te2": {"Vzz_1e21_V_per_m2": 24.0, "asymmetry": 0.42}, "Te3": {"Vzz_1e21_V_per_m2": -20.1, "asymmetry": 0.75}}}, "ground_state": {"method": "r²SCAN+rVV10", "program": "our DFT code", "energy_above_hull_meV_per_atom": 70, "magnetic_order": "none"}, "notes_on_the_results": {"notes": ["At Pd2, a coarser mesh of k-points changes the gradient by 10%.", "By Löwdin's projections, Pd1's d orbitals hold 9.24 electrons, and dxy + dx²−y² − (dxz + dyz)/2 − dz² is +0.12, with z along the axis of Vzz; Pd2's d orbitals hold 9.18 electrons, and dxy + dx²−y² − (dxz + dyz)/2 − dz² is 0.00, with z along the axis of Vzz. These counts move charge from anions to cations, so they compare only between sites with like neighbours, and to about 0.03 electron. A positive imbalance makes Vzz more positive, but uneven p orbitals, which aren't counted, often outweigh it.", "The gradient at Pd1 and Pd2 is what is left of large parts that cancel. In our repeats of gradients over 0.3 × 10²¹ V/m² that passed our other checks, our DFT code's and VASP's sizes differed by over a quarter at 3 of 36 sites of Pd and 12 of 55 of Pt.", "At Ag, Te1, Te2 and Te3, a coarser mesh of k-points may change the gradient by up to a quarter, or by 0.04 × 10²¹ V/m² where it is small."]}, "run_times": {"this_property": ["Our DFT code, r²SCAN+rVV10 single point with electric field gradients, 2 runs (13 atoms): 21 s (640 k-points) and 30 s (294 k-points) on 16 vCPUs.", "Our DFT code, r²SCAN+rVV10 single point (13 atoms, 294 k-points): 62 s on 16 vCPUs (Intel Xeon).", "Together these used 30 vCPU-minutes."]}}